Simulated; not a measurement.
{"formula": "ScCo4Ge6", "space_group": "I-42m", "property": "optical response and colour of a metal", "method": {"name": "r²SCAN", "program": "dft", "known_error": "In our tests on 21 metals, its reflectance near 633 nm missed the measured one by 4 percentage points in the median, but by 19 to 28 in copper, TiN and AuAl₂, and in an earlier test by 38 in VN."}, "notes": ["The spectrum is that of independent particles, without local fields or spin–orbit coupling. The free electrons' damping isn't calculated, but taken as 0.1 eV. The transitions between bands are smeared by 0.1 eV, and their lifetimes, which would smooth peaks and dips, are left out.", "A reflectance is a flat surface's at normal incidence, and the colour is that of its mirror reflection in daylight. They and ε are means over polarisations. The film is free-standing and has that mean ε, and the sunlight is AM1.5G. The sphere is far smaller than the wavelength, and a value for a range is a mean over photon energy.", "The lowest plasmon is taken as the first energy at which ε₁ rises through zero with an ε₂ under 2, or under 5 if that zero is sharp. The strongest peak of energy loss can lie far higher. Over 8 eV ε₁ often grazes zero, so the plasmon can be many eV wide, and another zero could have counted. Its energy hasn't been tested against measurement.", "The remaining notes are on the crystal's structure and ground state.", "r²SCAN puts the magnetic metals Cr, Fe and Co too low in energy beside many of their compounds, so one that has been made can seem unstable, most of all where that element is among its competing phases."], "structure": {"cell": {"a": 6.153, "c": 8.492}, "sites": [["Sc", "2a", 0, 0, 0], ["Co", "8i", 0.1813, 0.1813, 0.4205], ["Ge", "4c", 0, 0.5, 0], ["Ge", "8i", 0.1689, 0.1689, 0.7025]], "relaxed_in": "r²SCAN", "starting_structure": "a calculated one from the Alexandria database"}, "values": {"unscreened_plasma_energy_of_free_electrons_eV": 2.8, "least_unscreened_plasma_energy_over_polarisations_eV": 2.03, "polarisation_of_plasmon_and_onset": "across c", "lowest_plasmon_eV": 18.73, "interband_onset_eV": null, "reflectance_percent": {"450 nm": 49, "550 nm": 51, "633 nm": 48, "650 nm": 48}, "permittivity_at_633_nm": {"ε1": 17, "ε2": 19}, "interband_ε2": {"0.5 eV": 34, "0.75 eV": 22, "1 eV": 9.2, "1.25 eV": 9.6, "1.5 eV": 15, "2 eV": 20, "3 eV": 18, "5 eV": 15}, "colour_CIELAB": {"L*": 76, "a*": -2, "b*": 1, "C*": 2}, "sunlight_absorbed_by_an_opaque_piece_percent": 52, "daylight_through_a_10_nm_film_percent": 19, "width_of_hyperbolic_range_eV": 0.0, "absorption_of_a_small_sphere_in_water_um2_per_um3": {"400 to 700 nm": 9.2, "700 to 1350 nm": 4.0}, "mean_interband_ε2_from_800_to_2500_nm": 16}, "ground_state": {"method": "r²SCAN", "program": "dft", "energy_above_hull_meV_per_atom": 14, "magnetic_order": "none"}, "notes_on_the_results": {"notes": ["The free electrons' plasma energy is 2.80 eV (3.1 across c and 2.0 along c). The plasmon is given for light polarised across c, where the crystal conducts best. That polarisation's ε₁ first rises through zero at 0.91 eV, but with an ε₂ of 12 that is too damped to count as a plasmon. The lowest zero that is sharp, or has little loss, is the plasmon at 18.73 eV.", "Up to 8 eV, the mean ε₂ of the transitions between bands has a local peak of 22 at 2.3 eV. For light polarised across c, the ε₂ of the transitions between bands is already over 1 at 0.3 eV, the lowest energy that is looked at, so no onset is given. A clear window, in which it stays under 1 just above the plasmon, is looked for only where the plasmon lies under 5 eV.", "At 633 nm, depending on the polarisation, it reflects 49% across c and 47% along c, a contrast of 2 points.", "Between 0.5 and 5 eV, a small sphere of it in water absorbs with its most prominent peak at 0.96 eV, where its cross-section for each volume is 7.2 μm² per μm³ and ε is 2.1 + 11i for the polarisation that absorbs most. By 5 eV that cross-section has risen further, to 36. The sphere's plasmon needs ε₁ near −3.5 and a small ε₂.", "From 0.3 eV, the lowest energy that is looked at, to 0.87 eV, ε₁ is negative for one polarisation and positive for another, and that is the widest of several such stretches. But to count as hyperbolic it has to be larger in size than ε₂ in both, and no such range is 0.05 eV wide. Within that stretch it comes nearest at 0.38 eV, where ε is −58 + 67i across c and 29 + 37i along c."]}, "run_times": {"this_property": ["r²SCAN single point with independent-particle optics (11 atoms, 7×7×7 k-mesh, 158 bands, k·p interpolation between the k-points): 94 s on 4 vCPUs (AMD EPYC)."]}}